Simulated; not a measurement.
{"formula": "CsPb2Br5", "space_group": "I4/mcm", "property": "the gap in a hybrid made for molecules, with unscreened exchange at long range", "method": {"name": "a long-range corrected hybrid, starting from the crystal as relaxed in r²SCAN+rVV10", "program": "dft", "settings": {"hybrid": "LC-wPBE"}, "run_in": "LC-ωPBE", "as_run": ["The DFT code calculated the crystal as relaxed in r²SCAN+rVV10, with no atom moved, in LC-ωPBE, which has no exact exchange at short range and 100% at long range, on PBE."], "in_general": "CAM-B3LYP (Yanai et al., 2004) and LC-ωPBE (Vydrov and Scuseria, 2006) lack a crystal's screening. Spin–orbit coupling and zero-point motion are left out. Allowing for those, in our tests CAM-B3LYP's gaps were 1 to 3 eV too wide in semiconductors and main-group oxides, and LC-ωPBE's 4 to 5, reaching 5 and 7 with partly filled d shells. CAM-B3LYP was within about 1 eV in alkali halides and alkaline-earth fluorides. The DFT code gives the levels and the moments. Our own scripts find the band edges, taking levels between the k-mesh's points from a like hybrid of shorter range.", "caveats": ["Spin–orbit coupling, which is left out, may narrow this gap. In our tests on 186 insulators with lead, pooled over methods from PBE and r²SCAN to hybrids and G₀W₀, it took 0.3 eV off the gap in the median, and up to 1.4."]}, "notes": ["The DFT code calculated the crystal as relaxed in r²SCAN+rVV10, with no atom moved, in LC-ωPBE, which has no exact exchange at short range and 100% at long range, on PBE."], "structure": {"cell": {"a": 8.452, "c": 14.983}, "sites": [["Cs", "4a", 0, 0, 0.25], ["Pb", "8h", 0.1653, 0.6653, 0], ["Br", "4c", 0, 0, 0], ["Br", "16l", 0.1527, 0.6527, 0.3691]], "relaxed_in": "r²SCAN+rVV10", "starting_structure": "a calculated one from the Materials Project"}, "values": {"band_gap_by_LC-ωPBE_in_eV": 8.48}, "notes_on_the_results": {"notes": ["Band gap (LC-ωPBE): 8.48 eV, indirect, from a point near k = (0.53, 0, 0.02) to the zone-boundary point k = (0, 0, 1). The least direct gap is 8.77 eV, at a point near k = (0.07, 0.07, 1). Spin–orbit coupling, which is left out, may narrow this gap. In our tests on 186 insulators with lead, pooled over methods from PBE and r²SCAN to hybrids and G₀W₀, it took 0.3 eV off the gap in the median, and up to 1.4. r²SCAN+rVV10's own gap is 3.40 eV, and its least direct gap is 3.63 eV. Here k is in the reciprocal axes of the conventional cell."]}, "run_times": {"this_calculation": ["LC-ωPBE single point (16 atoms, 16 k-points): 89 s on 16 vCPUs (Intel Xeon).", "The DFT code, double-range-separated hybrid single point with band energies (16 atoms, 16 k-points, bands at 5 k-points): 2.3 min on 16 vCPUs (AMD EPYC).", "Together these used 61 vCPU-minutes."]}}